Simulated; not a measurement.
{"formula": "Sr2MgRh4Sn3", "space_group": "P-4m2", "property": "Mössbauer parameters", "of": {"nucleus": "119Sn"}, "method": {"name": "r²SCAN", "program": "dft", "known_error": "In our tests its isomer shifts missed 27 measured ones by 0.12 mm/s on average, and its splittings were typically a quarter off, and too large for tin(II)."}, "notes": ["The parameters are for atoms at rest. Velocities are for the γ ray of 23.87 keV. The splitting has the sign of eQVzz, for the excited level's tabulated quadrupole moment Q of −132 mb (Stone, IAEA, INDC(NDS)-0833, 2021). A site's number counts its element's sites in the structure's order.", "The isomer shift is against CaSnO₃ or SnO₂, from the density at the nucleus by a straight line that is fitted to the measured shifts of 27 sites. How well it ranks similar crystals hasn't been tested.", "Spin–orbit coupling is left out, which can move the gradients at and beside Sn. In our tests it moved some heavy elements' by next to nothing, and Bi's in Bi₂Se₃ by over half."], "structure": {"cell": {"a": 4.456, "c": 10.977}, "sites": [["Sr", "2g", 0, 0.5, 0.2539], ["Mg", "1a", 0, 0, 0], ["Rh", "1c", 0.5, 0.5, 0.5], ["Rh", "1d", 0, 0, 0.5], ["Rh", "2g", 0, 0.5, 0.8672], ["Sn", "1b", 0.5, 0.5, 0], ["Sn", "2g", 0, 0.5, 0.6259]], "relaxed_in": "r²SCAN", "starting_structure": "a calculated one from the Alexandria database"}, "values": {"sites": {"Sn1": {"isomer_shift_mm_per_s": 1.69, "quadrupole_splitting_mm_per_s": 0.21, "Vzz_1e21_V_per_m2": -2.5, "asymmetry": 0, "Vzz_axis": "along c"}, "Sn2": {"isomer_shift_mm_per_s": 1.72, "quadrupole_splitting_mm_per_s": 0.57, "Vzz_1e21_V_per_m2": -6.84, "asymmetry": 0.04, "Vzz_axis": "along c (towards a neighbouring Rh)"}}, "mean_isomer_shift_mm_per_s": 1.71}, "ground_state": {"method": "r²SCAN", "program": "dft", "energy_above_hull_meV_per_atom": 34, "magnetic_order": "none"}, "notes_on_the_results": {"notes": ["By Löwdin's projections, Sn1's valence shell holds 1.39 s and 2.95 p electrons, of which the p orbital along the axis of Vzz holds 0.96 electrons, and the two across it 0.99 each on average; Sn2's valence shell holds 1.30 s and 2.76 p electrons, of which the p orbital along the axis of Vzz holds 0.96 electrons, and the two across it 0.90 each on average. These counts move charge from anions to cations, so they compare only between sites with like neighbours, and to about 0.03 electron. In our tests an imbalance of under 0.2 electron followed the gradient poorly. In a few test crystals an s electron was worth about +3.6 mm/s of shift, and a p electron −0.4."]}, "run_times": {"this_property": ["r²SCAN single point with electric field gradients (10 atoms, 1,960 k-points): 35 s on 16 vCPUs (AMD EPYC).", "r²SCAN single point with electric field gradients (10 atoms, 784 k-points): 55 s on 4 vCPUs (AMD EPYC).", "r²SCAN single point (10 atoms, 384 k-points): 45 s on 4 vCPUs (AMD EPYC).", "Together these used 16 vCPU-minutes."]}}